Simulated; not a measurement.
{"formula": "SrMg3Ga2", "space_group": "C2/m", "property": "relaxed structure and formation energy", "method": {"name": "r²SCAN", "program": "dft", "known_error": "On alloys and other crystals with few anions or none in our tests, it missed measured formation enthalpies by 0.05 eV per atom and volumes by 1.5% on average. Its competing phases and elements may have used any of our builds. Put on one zero, their energies agreed within 0.13 meV per atom in nine of ten, but about one magnetic run in fifty ended in another state."}, "notes": ["A learned potential took the relaxation's first steps, and DFT finished it. No distortion of lower symmetry was looked for, except any that an order of spins or orbitals brings, so the crystal may be unstable against one.", "The hull is built from a list of measured and predicted phases of these elements, in the same method. Most of those were relaxed by a learned potential and then loosely by DFT, which in a few left the potential's cell as it was.", "The states at the Fermi level are averaged over about 0.1 eV.", "A label such as Mg1 counts that element's sites, in the structure's order.", "The formation energy is relative to fcc Sr (ferromagnetic in r²SCAN, unlike the real metal; the moments lower that metal by about 8 meV per Sr atom), hcp Mg and α-Ga.", "Our list of phases has no other structure of this formula, so none was compared."], "structure": {"cell": {"a": 16.456, "b": 4.539, "c": 8.561, "beta": 115.13}, "sites": [["Sr", "4i", 0.1507, 0, 0.071], ["Mg", "4i", 0.0386, 0, 0.3607], ["Mg", "4i", 0.3188, 0, 0.5529], ["Mg", "4i", 0.4028, 0, 0.3065], ["Ga", "4i", 0.1892, 0, 0.6877], ["Ga", "4i", 0.4809, 0, 0.8457]], "relaxed_in": "r²SCAN", "before_relaxation": {"source": "a calculated one from the Alexandria database", "space_group": "C2/m", "cell": {"a": 16.622, "b": 4.55, "c": 8.609, "beta": 115.32}, "sites": [["Sr", "4i", 0.15, 0, 0.0699], ["Mg", "4i", 0.0408, 0, 0.3642], ["Mg", "4i", 0.3177, 0, 0.5508], ["Mg", "4i", 0.4027, 0, 0.3038], ["Ga", "4i", 0.1916, 0, 0.6928], ["Ga", "4i", 0.4791, 0, 0.8431]]}}, "values": {"formation_energy_eV_per_atom": -0.309, "energy_above_hull_meV_per_atom": 16, "cohesive_energy_eV_per_atom": 2.41, "band_gap_eV": 0.0, "states_at_fermi_level_per_eV_per_atom": 0.34, "unenhanced_sommerfeld_coefficient_mJ_per_K2_per_mol_of_atoms": 0.8, "density_g_per_cm3": 3.44, "volume_Å3_per_atom": 24.12, "magnetic_order": "none", "dimensions_of_bonding": 3, "is_polar": false, "nearest_neighbours_Å": {"Ga–Ga": 2.44, "Mg–Ga": 2.73, "Sr–Ga": 3.41}, "neighbours": {"Sr": "7 Ga at 3.41 to 3.60 Å and 8 Mg at 3.67 to 3.87 Å", "Mg1": "3 Ga (2 at 2.81 and 1 at 2.84 Å), 7 Mg at 3.08 to 3.44 Å and 2 Sr at 3.67 and 3.69 Å [1 more Ga at 3.59 Å]", "Mg2": "4 Ga (1 at 2.78, 1 at 2.82 and 2 at 3.03 Å), 5 Mg (1 at 2.97, 2 at 3.06 and 2 at 3.12 Å) and 3 Sr (2 at 3.79 and 1 at 3.87 Å)", "Mg3": "3 Ga (1 at 2.73 and 2 at 2.74 Å), 6 Mg at 2.97 to 3.49 Å and 3 Sr (2 at 3.74 and 1 at 3.76 Å)", "Ga1": "6 Mg at 2.74 to 3.03 Å and 3 Sr (2 at 3.43 and 1 at 3.60 Å) [1 more Mg at 3.59 Å]", "Ga2": "1 Ga at 2.44 Å, 4 Mg (1 at 2.73, 1 at 2.78 and 2 at 2.81 Å) and 4 Sr (2 at 3.41 and 2 at 3.48 Å)"}, "lowest_mixture_of_other_formulas": [{"formula": "SrMg2Ga2", "space_group": "I4/mmm", "share_of_atoms": 0.833, "formation_energy_eV_per_atom": -0.39, "structure_is_from": "OQMD"}, {"formula": "Mg", "share_of_atoms": 0.167}], "energy_above_that_mixture_meV_per_atom": 16}, "notes_on_the_results": {"notes": ["The relaxed crystal is itself among the listed phases, one from Alexandria.", "No moments survive from a start with parallel spins."]}, "run_times": {"relaxation_and_ground_state": ["The learned potential PET-MAD, first guess at the structure, which DFT may not use (12 atoms): 11 s on 4 vCPUs (AMD EPYC).", "r²SCAN single point, 2 runs (12 atoms): 10 s (120 k-points, light settings) and 25 s (36 k-points, spin-polarised) on 4 vCPUs (AMD EPYC).", "r²SCAN single point, 2 runs (12 atoms): 11 s (120 k-points, spin-polarised, light settings) and 14 s (324 k-points) on 16 vCPUs (AMD EPYC).", "r²SCAN relaxation, 2 runs (12 atoms): 15 s (135 k-points, 6 steps) and 23 s (324 k-points, 4 steps) on 16 vCPUs (AMD EPYC).", "r²SCAN single point with band energies (12 atoms, 200 k-points, bands at 214 k-points): 14 s on 16 vCPUs (AMD EPYC).", "Together these used 24 vCPU-minutes."]}}